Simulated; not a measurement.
{"formula": "VRhIr2", "space_group": "Cmcm", "property": "Mössbauer parameters", "of": {"nucleus": "193Ir"}, "method": {"name": "r²SCAN", "program": "dft", "known_error": "These runs use's own PAW data, which differ from the ground state's."}, "notes": ["Spin–orbit coupling is left out, which can move the gradients at and beside Ir. In our tests it moved some heavy elements' by next to nothing, and Bi's in Bi₂Se₃ by over half.", "Where the asymmetry is near 1, the signs and Vzz's axis say little."], "values": {"sites": {"Ir": {"isomer_shift_mm_per_s": 0.92, "quadrupole_splitting_mm_per_s": 1.33, "Vzz_1e21_V_per_m2": 7.45, "asymmetry": 1.0}}}, "structure": {"cell": {"a": 5.424, "b": 9.337, "c": 4.313}, "sites": [["V", "4c", 0, 0.1652, 0.25], ["Rh", "4c", 0, 0.6674, 0.25], ["Ir", "8g", 0.2495, 0.9161, 0.25]], "relaxed_in": "r²SCAN", "starting_structure": "a calculated one from the Open Quantum Materials Database"}, "ground_state": {"method": "r²SCAN", "program": "dft", "energy_above_hull_meV_per_atom": 0, "magnetic_order": "none"}, "notes_on_the_results": {"notes": ["The parameters are for atoms at rest. Velocities are for the γ ray of 73 keV. The splitting has the sign of eQVzz, for the ground level's tabulated quadrupole moment Q of +751 mb (Stone, IAEA, INDC(NDS)-0833, 2021).", "At Ir the asymmetry is so near 1 that the quadrupole splitting and Vzz have no sign.", "By Löwdin's projections in the DFT code, Ir's d orbitals hold 7.88 electrons, and dxy + dx²−y² − (dxz + dyz)/2 − dz² is 0.00, with z along the axis of Vzz. These counts move charge from anions to cations, so they compare only between sites with like neighbours, and to about 0.03 electron. A positive imbalance makes Vzz more positive, but uneven p orbitals, which aren't counted, often outweigh it.", "The isomer shift is against Ir metal, from the density at the nucleus by a straight line that is fitted to the measured shifts of 7 sites. So few sites make the known error itself unsure, and five of them are complex ions, which we calculated in salts of our own choice."]}, "run_times": {"this_property": ["r²SCAN single point with electric field gradients (8 atoms, 3,510 k-points): 3.2 min on 4 vCPUs (Intel Xeon).", "r²SCAN single point with electric field gradients on a coarser k-mesh as a check (8 atoms, 1,872 k-points): 69 s on 4 vCPUs (Intel Xeon).", "r²SCAN single point (8 atoms, 864 k-points): 66 s on 4 vCPUs (Intel Xeon).", "Together these used 22 vCPU-minutes."]}}